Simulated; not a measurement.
{"formula": "Sr3SiO", "space_group": "Pnma", "property": "quasiparticle band gap", "method": {"name": "G₀W₀ from r²SCAN, without phonons or spin–orbit coupling, but for the values that name the coupling", "program": "dft", "known_error": "In our tests on 25 oxides such as SnO₂, CaO and LaAlO₃, G₀W₀ from r²SCAN missed 12 measured band gaps by 0.4 eV on average, either way, and lay 0.3 above 13 edges of absorption."}, "notes": ["Those differ slightly, which adds to the error of any difference between the runs, and can by itself fail a check.", "For the gap with spin–orbit coupling, each band edge is moved as the coupling moves it in r²SCAN.", "The DFT code gives the quasiparticle levels, and our own scripts extrapolate them in plane waves and k-points and interpolate them onto a denser mesh of k-points."], "values": {"band_gap_eV": 0.94, "gap_type": "direct", "valence_top_at": "Γ", "conduction_bottom_at": "Γ", "least_direct_gap_eV": 0.94, "numerical_error_eV": 0.06, "quasiparticle_weight_at_valence_top": 0.73, "quasiparticle_weight_at_conduction_bottom": 0.75, "gap_between_the_same_states_in_r²SCAN_eV": 0.5, "gap_between_the_same_states_with_bare_exchange_eV": 4.7, "band_gap_with_spin_orbit_eV": 0.94, "least_direct_gap_with_spin_orbit_eV": 0.94}, "measured": ["Measured: band gap 0.84 eV (powder, diffuse reflectance).", "Measured: optical gap 0.84 eV (from a Tauc plot for a direct gap, at room temperature, by diffuse reflectance, on a pressed powder)."], "structure": {"cell": {"a": 7.099, "b": 10.046, "c": 7.103}, "sites": [["Sr", "4c", 0.0069, 0.25, 0.0559], ["Sr", "8d", 0.2237, 0.0289, 0.7234], ["Si", "4c", 0.4811, 0.25, -0.0042], ["O", "4a", 0, 0, 0]], "relaxed_in": "r²SCAN+rVV10", "starting_structure": "a measured one from the Crystallography Open Database"}, "ground_state": {"method": "r²SCAN+rVV10", "program": "dft", "energy_above_hull_meV_per_atom": 0, "band_gap_eV": 0.48, "magnetic_order": "none"}, "notes_on_the_results": {"notes": ["G₀W₀ starts from r²SCAN without rVV10, whose gap on this structure is 0.50 eV.", "On 72 k-points, with the screening and the empty bands cut off at 100 eV, G₀W₀'s gap is an unconverged 0.85 eV. Extrapolating the mesh, from 18 and 72 points, changes that by +0.03 eV. Extrapolating the basis, by runs with harder PAW files and cutoffs of up to 260 eV on a coarser mesh, and by a remainder that is fitted to higher cutoffs in small cells, changes it by +0.05 eV. The numerical error is about ±0.06 eV, mostly from the basis.", "Spin–orbit coupling changes r²SCAN's gap by under 0.02 eV."]}, "run_times": {"this_property": ["G₀W₀@r²SCAN quasiparticle energies with their ground state, 2 runs (20 atoms, 1,230 bands, 100 eV screening cutoff): 29 s (2 k-points) and 53 s (4 k-points) on 4 vCPUs (AMD EPYC).", "G₀W₀@r²SCAN quasiparticle energies with their ground state (20 atoms, 8 k-points, 1,230 bands, 100 eV screening cutoff): 30 s on 16 vCPUs (AMD EPYC).", "G₀W₀@r²SCAN quasiparticle energies with their ground state, 2 runs (20 atoms, 2 k-points): 2.6 min (1,318 bands, 105 eV screening cutoff) and 9.8 min (2,518 bands, 165 eV screening cutoff) on 16 vCPUs (AMD EPYC).", "G₀W₀@r²SCAN quasiparticle energies with their ground state (20 atoms, 2 k-points, 4,902 bands, 260 eV screening cutoff): 17 min on 60 vCPUs (Intel Xeon).", "G₀W₀@r²SCAN quasiparticle energies with their ground state (20 atoms, 18 k-points, 1,230 bands, 100 eV screening cutoff): 57 s on 16 vCPUs (AMD EPYC).", "G₀W₀@r²SCAN quasiparticle energies with their ground state (20 atoms, 72 k-points, 1,230 bands, 100 eV screening cutoff): 3.3 min on 60 vCPUs (Intel Xeon).", "r²SCAN+rVV10 single point with band energies, 2 runs (20 atoms, 54 k-points): 8 s (bands at 6 k-points) and 10 s (bands at 14 k-points) on 16 vCPUs (AMD EPYC).", "r²SCAN single point, 2 runs (20 atoms): 13 s (24 k-points) and 24 s (72 k-points) on 4 vCPUs (AMD EPYC).", "r²SCAN single point with band energies (20 atoms, 54 k-points, bands at 74 k-points): 15 s on 16 vCPUs (AMD EPYC).", "r²SCAN single point with band energies (20 atoms, 54 k-points, bands at 5 k-points): 17 s on 4 vCPUs (AMD EPYC).", "r²SCAN+SOC single point with band energies (20 atoms, 36 k-points, with a search for the band edges over many further k-points): 31 s on 16 vCPUs (AMD EPYC).", "Together these used 25 vCPU-hours."]}}